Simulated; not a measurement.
{"material": "amorphous SiO₂/largely crystalline HfO₂ with an oxide layer of 50% In and 50% Th", "family": "dipole layers between amorphous silica and largely crystalline hafnia", "design": {"dopant": "Th", "codopant": "In", "share": 50}, "added_cations_1e14_per_cm2": {"In": 3.63, "Th": 3.63}, "method": "Learned potentials made this structure. NEP89 quenched the two films, and PET-MAD relaxed them, and then, with every mass set to 25 u, melted the middle of the stack at 5000 K, held it at 3200 K for 4.5 ps, cooled it to 1400 K in 9 ps and then to 100 K, and relaxed it. r²SCAN at 500 eV (PAW, Γ point, dipole correction) then relaxed it for up to 12 steps, towards 0.12 eV/Å. Atoms tagged 0 stayed where the potentials put them, and those tagged 2 moved as one body. The undoped stacks' and crystalline oxides' values were calculated beforehand in the DFT code, with the same PAW files. A threshold shift is the vacuum step of a blank, which is the same stack with a layer of HfO₂, less this stack's.", "check_against_measurements": "This method missed its check: for six elements, differences between mean shifts were 0.32 V off, where 0.25 was allowed and predicting no change gives 0.44. That supports a large change's direction, and not its size. The other quantities are unchecked. No measured shift was compared for In. No measured shift was compared for Th.", "limits": "There is no silicon channel, gate metal or fixed charge, and the layer was put at the interface by hand. The potentials have no explicit long-range electrostatics. PET-MAD's energies favour large dipoles more than r²SCAN's do, so it probably exaggerates differences between layers. The slab's free faces can set its gap. The melt's height is fixed by an assumed volume for each oxide, which the added thickness mostly repeats.", "note": "This is one small glass. Its step scatters from glass to glass by 0.6 to 1.2 V, depending on the layer, so only the mean of many is a prediction. A state's shares are as the DFT code divides it among the atoms, and another division would give other shares.", "zero_of_the_shifts": "The blank only adds HfO₂ to HfO₂, which should shift nothing, yet its vacuum step lies 0.26 ± 0.05 V from that of the stack with no layer, for an unknown cause. So the zero of these shifts is unsure by about that much, and those from the blank were mostly more negative than the measured ones. This layer's mean shift is negative from the blank and positive from the stack with no layer, so the calculation doesn't show which way it moves a threshold.", "threshold_shift_of_all_cells_V": {"mean": -0.2, "standard_error": 0.065, "cells": 126, "mean_from_the_stack_with_no_layer": 0.063}, "r2SCAN": {"vacuum_step_hafnia_less_silica_eV": -1.558, "slab_gap_eV": 3.6, "highest_filled_state_shares": {"O": 0.94, "Si": 0.01, "Hf": 0.02, "In": 0.0, "Th": 0.02}, "lowest_empty_state_shares": {"O": 0.55, "Si": 0.01, "Hf": 0.03, "In": 0.33, "Th": 0.07}, "threshold_shift_V": -0.06, "largest_force_left_eV_per_angstrom": 0.289, "dopants": {"In": {"effective_coordination_number": 4.19, "oxygen_bond_angstrom": 2.108, "share_of_its_oxygens_on_Si": 0.41, "share_of_its_oxygens_on_Hf": 0.29}, "Th": {"effective_coordination_number": 5.23, "oxygen_bond_angstrom": 2.318, "share_of_its_oxygens_on_Si": 0.45, "share_of_its_oxygens_on_Hf": 0.3}}, "Si_O_Si_bridges": 42, "oxygens_on_one_Si": 12, "O_O_bonds": 0}, "structure_from_the_learned_potentials": {"cell_angstrom": [10.5, 10.5, 29.0], "elements": "O O O O Si O Si O O O O O Si O O Si Si Si O Si Si O O O Si O Si O O Si O O O Si O O O O O Si Si O O Si O O O O O Si Si O O O O O O Si Si O Si O O O Si Si O O Si O O Si O O Hf Hf O O O O O O O O O Hf Hf O Hf O Hf Hf Hf Hf O O Hf O Hf O O O O O O O O Hf Hf O Hf Hf Hf O O O Hf O O O O O O Hf O Hf O O O O O O Hf Hf O O O Hf O O O O Hf Hf In Th Th O O Th O O O O O O In O O O In O In O O Th", "tags": "1011000011011110101110010000111011011111000100010111010000001110010100101121121211222112121112222122121112122222112222212112111112122121111222121111111111111111111111", "positions_angstrom": [[2.508, 9.2, 11.919], [8.443, 6.073, 7.615], [5.236, 3.768, 11.042], [5.518, 9.718, 11.857], [9.724, 2.888, 8.097], [2.887, 0.908, 7.801], [4.263, 3.494, 6.769], [10.034, 6.24, 5.606], [0.71, 9.32, 9.925], [9.98, 3.699, 18.18], [4.219, 4.968, 6.102], [9.439, 6.392, 10.152], [3.526, 1.748, 9.061], [4.44, 8.49, 9.661], [9.674, 5.5, 12.7], [7.697, 0.242, 5.626], [2.582, 2.305, 11.936], [8.454, 5.959, 5.982], [7.253, 2.229, 10.684], [8.946, 4.064, 12.693], [4.23, 4.835, 11.762], [3.634, 6.554, 7.964], [2.22, 6.694, 5.8], [9.035, 0.556, 11.671], [1.938, 1.7, 6.715], [7.77, 4.581, 5.392], [6.352, 8.117, 5.886], [4.83, 7.526, 5.742], [7.476, 4.67, 9.666], [5.204, 9.805, 10.238], [9.55, 3.155, 11.487], [3.028, 2.708, 6.013], [8.906, 8.811, 8.773], [8.814, 5.409, 9.051], [8.655, 2.882, 6.909], [9.367, 1.796, 9.245], [4.761, 5.46, 13.158], [2.904, 3.924, 12.086], [2.564, 2.038, 10.322], [8.846, 1.866, 10.762], [7.491, 9.409, 8.27], [9.236, 10.458, 5.183], [0.541, 7.594, 7.7], [8.278, 8.608, 15.043], [6.641, 9.567, 5.154], [3.904, 3.24, 8.361], [10.012, 4.357, 8.731], [6.766, 9.757, 9.683], [6.643, 8.289, 7.469], [3.642, 7.06, 9.528], [6.817, 3.779, 10.874], [9.486, 7.585, 15.433], [7.672, 0.173, 7.261], [2.136, 7.27, 10.062], [0.144, 10.117, 7.468], [0.609, 8.67, 5.299], [5.844, 3.1, 6.598], [0.024, 8.908, 8.548], [0.727, 7.261, 6.1], [7.322, 1.73, 5.074], [9.481, 6.818, 11.73], [1.152, 1.862, 12.572], [4.194, 5.977, 10.593], [1.306, 0.767, 5.543], [0.179, 10.134, 5.837], [1.463, 8.38, 11.026], [0.671, 2.4, 7.516], [7.375, 4.321, 12.322], [3.73, 6.478, 6.366], [7.495, 7.1, 5.34], [4.646, 0.71, 9.655], [7.357, 3.101, 5.981], [7.06, 5.074, 15.855], [2.6, 0.314, 18.206], [7.341, 7.22, 23.498], [0.861, 3.774, 19.749], [7.384, 5.318, 19.267], [8.488, 1.97, 23.925], [10.208, 0.199, 18.294], [8.815, 3.721, 22.112], [4.929, 1.924, 20.329], [7.572, 7.477, 17.969], [3.238, 5.466, 23.923], [0.841, 3.717, 21.92], [0.802, 8.969, 23.878], [1.138, 0.157, 19.778], [6.407, 0.25, 16.569], [8.49, 8.968, 23.926], [6.272, 3.79, 19.858], [6.089, 3.722, 21.913], [3.703, 9.045, 18.106], [3.603, 1.998, 18.746], [0.963, 7.253, 19.776], [7.341, 3.72, 23.499], [3.244, 8.973, 23.922], [6.048, 8.971, 23.867], [4.68, 8.972, 22.392], [1.073, 2.287, 15.454], [9.932, 8.97, 22.403], [3.243, 1.97, 23.922], [4.932, 3.648, 18.342], [3.56, 3.72, 22.105], [7.468, 8.868, 20.09], [8.635, 9.749, 13.918], [5.951, 1.455, 15.082], [3.564, 7.221, 22.112], [5.175, 0.672, 18.175], [4.68, 1.972, 22.392], [7.344, 0.219, 23.499], [0.799, 1.972, 23.88], [9.932, 1.971, 22.404], [2.094, 3.719, 23.502], [6.278, 0.204, 19.872], [10.172, 9.003, 20.265], [8.813, 7.223, 22.107], [6.044, 5.471, 23.87], [2.094, 7.22, 23.503], [6.09, 7.219, 21.911], [0.843, 7.223, 21.919], [4.954, 5.496, 20.234], [3.564, 0.223, 22.106], [4.836, 9.43, 16.338], [7.997, 2.071, 16.733], [2.098, 0.22, 23.504], [3.576, 5.187, 16.301], [6.328, 7.165, 19.612], [0.55, 5.696, 16.079], [10.191, 2.02, 20.231], [2.187, 5.631, 19.516], [0.796, 5.474, 23.871], [7.631, 0.173, 18.4], [8.486, 5.473, 23.922], [4.677, 5.47, 22.394], [3.773, 5.351, 18.339], [6.048, 1.973, 23.866], [4.949, 9.062, 19.95], [10.29, 5.471, 20.302], [8.994, 1.868, 18.456], [2.326, 7.857, 17.364], [8.816, 0.22, 22.113], [0.842, 0.219, 21.923], [6.091, 0.219, 21.913], [8.844, 8.998, 18.583], [9.928, 5.473, 22.398], [7.125, 3.138, 15.186], [5.094, 6.523, 15.072], [3.548, 9.882, 13.724], [3.607, 1.364, 12.784], [2.329, 3.538, 18.118], [8.928, 5.753, 17.2], [4.84, 7.089, 18.148], [8.08, 9.55, 16.375], [2.211, 8.879, 19.812], [7.474, 2.195, 19.772], [8.139, 7.607, 12.044], [0.334, 7.694, 11.974], [1.244, 7.72, 15.574], [10.17, 7.404, 18.233], [6.851, 7.895, 14.706], [3.28, 7.74, 14.526], [1.726, 4.051, 16.119], [8.952, 3.174, 14.06], [7.645, 9.553, 12.031], [1.363, 9.779, 14.662], [2.176, 1.983, 20.125], [10.453, 1.026, 14.142]]}, "structure_after_r2SCAN": {"cell_angstrom": [10.5, 10.5, 29.0], "elements": "O O O O Si O Si O O O O O Si O O Si Si Si O Si Si O O O Si O Si O O Si O O O Si O O O O O Si Si O O Si O O O O O Si Si O O O O O O Si Si O Si O O O Si Si O O Si O O Si O O Hf Hf O O O O O O O O O Hf Hf O Hf O Hf Hf Hf Hf O O Hf O Hf O O O O O O O O Hf Hf O Hf Hf Hf O O O Hf O O O O O O Hf O Hf O O O O O O Hf Hf O O O Hf O O O O Hf Hf In Th Th O O Th O O O O O O In O O O In O In O O Th", "tags": "1011000011011110101110010000111011011111000100010111010000001110010100101121121211222112121112222122121112122222112222212112111112122121111222121111111111111111111111", "positions_angstrom": [[2.528, 9.38, 11.864], [8.443, 6.073, 7.615], [5.213, 3.812, 11.001], [5.462, 9.838, 11.78], [9.724, 2.888, 8.097], [2.887, 0.908, 7.801], [4.263, 3.494, 6.769], [10.034, 6.24, 5.606], [0.706, 9.36, 9.91], [9.702, 4.152, 17.669], [4.219, 4.968, 6.102], [9.522, 6.459, 10.105], [3.5, 1.779, 9.042], [4.429, 8.578, 9.552], [9.645, 5.633, 12.63], [7.697, 0.242, 5.626], [2.458, 2.477, 11.838], [8.454, 5.959, 5.982], [7.237, 2.291, 10.64], [9.006, 4.172, 12.586], [4.201, 4.914, 11.664], [3.634, 6.554, 7.964], [2.22, 6.694, 5.8], [9.077, 0.686, 11.608], [1.938, 1.7, 6.715], [7.77, 4.581, 5.392], [6.352, 8.117, 5.886], [4.83, 7.526, 5.742], [7.49, 4.776, 9.721], [5.169, 9.876, 10.172], [9.494, 3.342, 11.295], [3.028, 2.708, 6.013], [8.902, 8.821, 8.786], [8.848, 5.446, 9.054], [8.655, 2.882, 6.909], [9.337, 1.784, 9.194], [4.741, 5.473, 13.076], [2.802, 4.1, 11.898], [2.503, 2.081, 10.255], [8.843, 1.964, 10.697], [7.491, 9.409, 8.27], [9.236, 10.458, 5.183], [0.541, 7.594, 7.7], [7.906, 8.94, 14.763], [6.641, 9.567, 5.154], [3.904, 3.24, 8.361], [10.012, 4.357, 8.731], [6.756, 9.802, 9.667], [6.643, 8.289, 7.469], [3.655, 7.13, 9.493], [6.793, 3.832, 10.857], [8.884, 7.721, 15.109], [7.672, 0.173, 7.261], [2.183, 7.347, 10.106], [0.144, 10.117, 7.468], [0.609, 8.67, 5.299], [5.844, 3.1, 6.598], [0.024, 8.908, 8.548], [0.727, 7.261, 6.1], [7.322, 1.73, 5.074], [9.505, 6.956, 11.664], [0.997, 2.112, 12.402], [4.299, 6.084, 10.534], [1.306, 0.767, 5.543], [0.179, 10.134, 5.837], [1.505, 8.491, 11.033], [0.671, 2.4, 7.516], [7.354, 4.309, 12.357], [3.73, 6.478, 6.366], [7.495, 7.1, 5.34], [4.659, 0.793, 9.616], [7.357, 3.101, 5.981], [6.899, 5.37, 15.442], [2.376, 0.797, 17.762], [6.99, 7.784, 22.992], [0.548, 4.329, 19.274], [7.08, 5.806, 18.867], [8.137, 2.535, 23.42], [9.939, 0.759, 17.771], [8.464, 4.286, 21.607], [4.564, 2.485, 19.838], [7.367, 7.902, 17.563], [2.887, 6.031, 23.417], [0.49, 4.282, 21.414], [0.45, 9.534, 23.372], [0.829, 0.716, 19.278], [6.197, 0.781, 16.161], [8.139, 9.533, 23.42], [5.902, 4.322, 19.356], [5.738, 4.287, 21.407], [3.403, 9.496, 17.768], [3.288, 2.57, 18.231], [0.706, 7.777, 19.248], [6.99, 4.285, 22.993], [2.893, 9.538, 23.416], [5.697, 9.536, 23.361], [4.329, 9.537, 21.887], [1.102, 2.542, 15.234], [9.581, 9.535, 21.898], [2.892, 2.535, 23.416], [4.572, 4.24, 17.865], [3.209, 4.285, 21.599], [7.111, 9.387, 19.604], [8.58, 9.994, 13.717], [5.871, 1.696, 14.466], [3.213, 7.785, 21.607], [4.977, 1.386, 17.68], [4.329, 2.537, 21.886], [6.992, 0.783, 22.993], [0.448, 2.536, 23.375], [9.58, 2.536, 21.899], [1.742, 4.283, 22.997], [5.977, 0.806, 19.38], [9.863, 9.544, 19.771], [8.462, 7.788, 21.602], [5.692, 6.036, 23.364], [1.742, 7.785, 22.997], [5.739, 7.783, 21.405], [0.491, 7.788, 21.413], [4.607, 6.07, 19.742], [3.212, 0.788, 21.6], [4.488, 10.03, 16.01], [7.544, 2.547, 16.346], [1.747, 0.784, 22.998], [3.306, 5.602, 15.891], [6.076, 7.637, 19.134], [0.395, 6.111, 15.646], [9.846, 2.545, 19.761], [1.874, 6.074, 19.306], [0.445, 6.039, 23.365], [7.399, 0.696, 18.003], [8.135, 6.038, 23.416], [4.326, 6.034, 21.889], [3.343, 5.987, 17.942], [5.696, 2.538, 23.36], [4.599, 9.645, 19.43], [9.912, 6.041, 19.724], [8.683, 2.386, 18.018], [2.162, 7.903, 17.347], [8.465, 0.785, 21.607], [0.491, 0.784, 21.417], [5.74, 0.784, 21.407], [8.55, 9.486, 18.132], [9.576, 6.038, 21.892], [6.946, 3.479, 14.571], [5.039, 6.721, 14.891], [3.766, 10.116, 13.596], [3.474, 1.611, 12.75], [1.999, 4.159, 17.697], [8.723, 6.206, 16.803], [4.686, 7.564, 17.598], [7.79, 9.953, 16.056], [1.899, 9.446, 19.37], [7.129, 2.737, 19.313], [8.157, 7.757, 11.903], [0.37, 7.797, 11.983], [1.276, 7.944, 15.266], [9.987, 8.009, 17.664], [6.377, 8.564, 14.293], [3.258, 7.985, 14.348], [1.544, 4.428, 15.618], [9.048, 3.298, 13.942], [7.623, 9.704, 11.871], [1.297, 9.926, 14.627], [1.837, 2.528, 19.606], [10.456, 1.15, 14.026]]}, "run_times": ["melt and quench of 2 cells with the learned potential PET-MAD, 64 runs (166 atoms): 2,127 to 7,478 s each on 4 vCPUs (AMD EPYC, Intel Xeon).", "r²SCAN relaxation, 128 runs (166 atoms): 109 to 1,569 s each on 16 vCPUs (AMD EPYC, Intel Xeon).", "HSE06 single point, 4 runs (166 atoms): 486 to 1,029 s each on 16 vCPUs (AMD EPYC, Intel Xeon)."]}